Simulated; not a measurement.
{"formula": "Tb3WO6(BO3)", "space_group": "P6_3", "property": "Raman spectrum", "method": {"name": "harmonic modes at Γ, from force constants, Born charges and Raman tensors by perturbation theory in r²SCAN, with Placzek's formula for a powder's areas at 532 nm and 300 K, off resonance", "program": "Our DFT code, with our own scripts for the modes, their symmetries and their areas", "known_error": "In our tests on 40 insulators, half of 110 measured Raman lines were met within 1.4%, and nine in ten within 7%; the line of largest area was the one that is measured strongest in 8 of 10 crystals (whose spectra we took from memory), and no efficiency was set against a measured one."}, "notes": ["Strongest means of largest area. Widths aren't calculated, and a narrow line may stand taller.", "Only a few kinds of bond are examined in naming a mode's motion, so it may also stretch others.", "Our tests of these vibrations against measurement had no crystal with a partly filled 4f shell in the core.", "Stability away from Γ wasn't calculated.", "The values leave out spin–orbit coupling.", "The remaining notes are on the crystal's structure and ground state.", "Tb is calculated as trivalent, with its 4f electrons held in the core, so their moment and levels are left out. Its PAW file is pslibrary's, regenerated with an added f projector that was set by agreement with VASP.", "Tb's filled 4f level can really lie above the anions' bands, and narrow the gap greatly.", "The gap in r²SCAN is usually too narrow, unless a real 4f level lies inside it.", "The ground state's values with spin–orbit coupling are our DFT code's without it, plus the changes that VASP finds in r²SCAN, since our DFT code can't add it with our PAW files that hold 4f electrons in the core."], "structure": {"cell": {"a": 8.478, "c": 5.363}, "sites": [["Tb", "6c", 0.0833, 0.358, 0], ["W", "2b", "1/3", "2/3", 0.458], ["B", "2a", 0, 0, 0.3368], ["O", "6c", 0.0523, 0.181, 0.3462], ["O", "6c", 0.1337, 0.619, 0.2245], ["O", "6c", 0.1977, 0.7315, 0.6653]], "relaxed_in": "r²SCAN", "starting_structure": "a calculated one from the Materials Project"}, "values": {"lines_allowed_by_symmetry": 40, "strongest_line_cm-1": 841, "strongest_line_percent_of_area": 24, "strongest_line_efficiency_1e-9_per_cm_per_sr": 120, "total_efficiency_1e-9_per_cm_per_sr": 500, "lines": [{"frequency_cm-1": 93, "symmetry": "A", "area_percent_of_strongest": 24, "kinetic_energy_and_motion": "Tb 80%, O 19%"}, {"frequency_cm-1": 97, "symmetry": "E2", "area_percent_of_strongest": 18, "kinetic_energy_and_motion": "Tb 73%, W 24%"}, {"frequency_cm-1": 98, "symmetry": "E1", "area_percent_of_strongest": 2, "kinetic_energy_and_motion": "Tb 79%, O 17%"}, {"frequency_cm-1": 112, "symmetry": "E2", "area_percent_of_strongest": 10, "kinetic_energy_and_motion": "Tb 81%"}, {"frequency_cm-1": 122, "symmetry": "E1", "area_percent_of_strongest": "<1", "kinetic_energy_and_motion": "Tb 96%"}, {"frequency_cm-1": 131, "symmetry": "A", "area_percent_of_strongest": 5, "kinetic_energy_and_motion": "Tb 52%, O 34%"}, {"frequency_cm-1": 137, "symmetry": "E2", "area_percent_of_strongest": 5, "kinetic_energy_and_motion": "Tb 82%"}, {"frequency_cm-1": 154, "symmetry": "A", "area_percent_of_strongest": "<1", "kinetic_energy_and_motion": "O 67%, Tb 22%"}, {"frequency_cm-1": 159, "symmetry": "E1", "area_percent_of_strongest": 6, "kinetic_energy_and_motion": "W 36%, Tb 35%, O 29%"}, {"frequency_cm-1": 179, "symmetry": "E2", "area_percent_of_strongest": 4, "kinetic_energy_and_motion": "Tb 46%, W 28%, O 25%"}, {"frequency_cm-1": 189, "symmetry": "A", "area_percent_of_strongest": "<1", "kinetic_energy_and_motion": "Tb 49%, O 29%, W 20%"}, {"frequency_cm-1": 213, "symmetry": "E1", "area_percent_of_strongest": "<1", "kinetic_energy_and_motion": "O 72%, Tb 16%"}, {"frequency_cm-1": 214, "symmetry": "E2", "area_percent_of_strongest": "<1", "kinetic_energy_and_motion": "O 78%"}, {"frequency_cm-1": 232, "symmetry": "A", "area_percent_of_strongest": 2, "kinetic_energy_and_motion": "O 57%, Tb 26%, W 17%"}, {"frequency_cm-1": 256, "symmetry": "E2", "area_percent_of_strongest": 2, "kinetic_energy_and_motion": "O 84%"}, {"frequency_cm-1": 262, "symmetry": "E1", "area_percent_of_strongest": 4, "kinetic_energy_and_motion": "O 78%"}, {"frequency_cm-1": 267, "symmetry": "A", "area_percent_of_strongest": 3, "kinetic_energy_and_motion": "O 79%"}, {"frequency_cm-1": 301, "symmetry": "E2", "area_percent_of_strongest": 1, "kinetic_energy_and_motion": "O 93%"}, {"frequency_cm-1": 301, "symmetry": "E1", "area_percent_of_strongest": 9, "kinetic_energy_and_motion": "O 92%"}, {"frequency_cm-1": 311, "symmetry": "A", "area_percent_of_strongest": 3, "kinetic_energy_and_motion": "O 91%"}, {"frequency_cm-1": 320, "symmetry": "E1", "area_percent_of_strongest": 33, "kinetic_energy_and_motion": "O 93%"}, {"frequency_cm-1": 375, "symmetry": "E2", "area_percent_of_strongest": 21, "kinetic_energy_and_motion": "O 98%; turns BO₃ groups"}, {"frequency_cm-1": 394, "symmetry": "A", "area_percent_of_strongest": 11, "kinetic_energy_and_motion": "O 88%"}, {"frequency_cm-1": 405, "symmetry": "E1", "area_percent_of_strongest": 4, "kinetic_energy_and_motion": "O 91%"}, {"frequency_cm-1": 442, "symmetry": "E2", "area_percent_of_strongest": 7, "kinetic_energy_and_motion": "O 95%"}, {"frequency_cm-1": 499, "symmetry": "E1", "area_percent_of_strongest": 11, "kinetic_energy_and_motion": "O 97%"}, {"frequency_cm-1": 504, "symmetry": "E2", "area_percent_of_strongest": 14, "kinetic_energy_and_motion": "O 95%"}, {"frequency_cm-1": 548, "symmetry": "A", "area_percent_of_strongest": 29, "kinetic_energy_and_motion": "O 99%"}, {"frequency_cm-1": 562, "symmetry": "E2", "area_percent_of_strongest": 25, "kinetic_energy_and_motion": "O 99%"}, {"frequency_cm-1": 569, "symmetry": "E1", "area_percent_of_strongest": 16, "kinetic_energy_and_motion": "O 99%"}, {"frequency_cm-1": 574, "symmetry": "A", "area_percent_of_strongest": 9, "kinetic_energy_and_motion": "O 98%; stretches W–O"}, {"frequency_cm-1": 601, "symmetry": "E2", "area_percent_of_strongest": 7, "kinetic_energy_and_motion": "O 92%; bends BO₃ groups"}, {"frequency_cm-1": 617, "symmetry": "E1", "area_percent_of_strongest": 3, "kinetic_energy_and_motion": "O 91%; bends BO₃ groups"}, {"frequency_cm-1": 675, "symmetry": "A", "area_percent_of_strongest": 1, "kinetic_energy_and_motion": "B 78%, O 22%; bends BO₃ groups"}, {"frequency_cm-1": 696, "symmetry": "E2", "area_percent_of_strongest": 2, "kinetic_energy_and_motion": "O 93%; stretches W–O"}, {"frequency_cm-1": 708, "symmetry": "E1", "area_percent_of_strongest": 9, "kinetic_energy_and_motion": "O 95%; stretches W–O"}, {"frequency_cm-1": 841, "symmetry": "A", "area_percent_of_strongest": 100, "kinetic_energy_and_motion": "O 99%; stretches W–O"}, {"frequency_cm-1": 961, "symmetry": "A", "area_percent_of_strongest": 9, "kinetic_energy_and_motion": "O 100%; stretches B–O symmetrically"}, {"frequency_cm-1": 1287, "symmetry": "E2", "area_percent_of_strongest": "<1", "kinetic_energy_and_motion": "B 72%, O 28%; stretches B–O antisymmetrically"}, {"frequency_cm-1": 1341, "symmetry": "E1", "area_percent_of_strongest": 13, "kinetic_energy_and_motion": "B 74%, O 26%; stretches B–O antisymmetrically"}], "optical_modes_by_where_symmetry_allows_them": {"Raman": "14E2", "Raman and infrared": "13A + 13E1", "neither Raman nor infrared": "14B"}, "mean_electronic_permittivity": 4.13}, "ground_state": {"method": "r²SCAN", "program": "our DFT code", "energy_above_hull_meV_per_atom": 3, "magnetic_order_without_4f_moments": "none"}, "notes_on_the_results": {"notes": ["In the vibration at 841 cm⁻¹, with the largest move of an atom taken as 0.1 Å, the first-order changes of length include +0.05 to +0.10 Å for W–O (1.87 to 1.98 Å long, and changing most at 1.87) and −0.07 to 0.00 Å for Tb–O (2.26 to 2.60 Å long, and changing most at 2.26).", "For the three strongest lines, the sites with at least 15% of the kinetic energy are: O3 (80%) and O2 (19%) in the A line at 841 cm⁻¹; O1 (40%), O2 (31%) and O3 (22%) in the E1 line at 320 cm⁻¹; O2 (58%) and O3 (41%) in the A line at 548 cm⁻¹. An element's sites are numbered in the structure's order.", "Polar modes are given at their transverse frequencies, with only the Raman area that is scattered within about 15 cm⁻¹ of those. Their longitudinal and oblique waves scatter at other frequencies, up to 1379 cm⁻¹, and are left out of the lines, the total and the shares."]}, "run_times": {"this_property": ["Our DFT code, r²SCAN DFPT Γ-point phonons, permittivity and Born charges with their ground state (28 atoms, 45 k-points): 39 min on 4 vCPUs (AMD EPYC 9R45).", "Our DFT code, r²SCAN DFPT Raman tensors and χ⁽²⁾ with their ground state (28 atoms, 12 k-points, 96-point k-mesh for the field's response in a reduced basis): 16 min on 16 vCPUs (AMD EPYC).", "Together these used 6.8 vCPU-hours."]}}